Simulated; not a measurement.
{"material": "amorphous SiO₂/largely crystalline HfO₂ with an oxide layer of 75% Ti and 25% Te", "family": "dipole layers between amorphous silica and largely crystalline hafnia", "design": {"dopant": "Ti", "codopant": "Te", "share": 25}, "added_cations_1e14_per_cm2": {"Te": 1.81, "Ti": 5.44}, "method": "Learned potentials made this structure. NEP89 quenched the two films, and PET-MAD relaxed them, and then, with every mass set to 25 u, melted the middle of the stack at 5000 K, held it at 3200 K for 4.5 ps, cooled it to 1400 K in 9 ps and then to 100 K, and relaxed it. r²SCAN at 500 eV (PAW, Γ point, dipole correction) then relaxed it for up to 12 steps, towards 0.12 eV/Å. Atoms tagged 0 stayed where the potentials put them, and those tagged 2 moved as one body. The undoped stacks' and crystalline oxides' values were calculated beforehand in the DFT code, with the same PAW files. A threshold shift is the vacuum step of a blank, which is the same stack with a layer of HfO₂, less this stack's.", "check_against_measurements": "This method missed its check: for six elements, differences between mean shifts were 0.32 V off, where 0.25 was allowed and predicting no change gives 0.44. That supports a large change's direction, and not its size. The other quantities are unchecked. No measured shift was compared for Te. Measured with Ti alone, in other stacks: about +0.25 V for 1 nm of its oxide (Maeng et al., Applied Physics Letters 96, 082905, 2010).", "limits": "There is no silicon channel, gate metal or fixed charge, and the layer was put at the interface by hand. The potentials have no explicit long-range electrostatics. PET-MAD's energies favour large dipoles more than r²SCAN's do, so it probably exaggerates differences between layers. The slab's free faces can set its gap. The melt's height is fixed by an assumed volume for each oxide, which the added thickness mostly repeats.", "note": "This is one small glass. Its step scatters from glass to glass by 0.6 to 1.2 V, depending on the layer, so only the mean of many is a prediction. A state's shares are as the DFT code divides it among the atoms, and another division would give other shares.", "zero_of_the_shifts": "The blank only adds HfO₂ to HfO₂, which should shift nothing, yet its vacuum step lies 0.26 ± 0.05 V from that of the stack with no layer, for an unknown cause. So the zero of these shifts is unsure by about that much, and those from the blank were mostly more negative than the measured ones.", "threshold_shift_of_all_cells_V": {"mean": -0.373, "standard_error": 0.063, "cells": 126, "mean_from_the_stack_with_no_layer": -0.104}, "r2SCAN": {"vacuum_step_hafnia_less_silica_eV": -1.411, "slab_gap_eV": 3.213, "highest_filled_state_shares": {"O": 0.83, "Si": 0.0, "Hf": 0.02, "Ti": 0.01, "Te": 0.13}, "lowest_empty_state_shares": {"O": 0.21, "Si": 0.0, "Hf": 0.04, "Ti": 0.75, "Te": 0.0}, "threshold_shift_V": -0.139, "largest_force_left_eV_per_angstrom": 0.085, "dopants": {"Te": {"effective_coordination_number": 3.49, "oxygen_bond_angstrom": 1.938, "share_of_its_oxygens_on_Si": 0.0, "share_of_its_oxygens_on_Hf": 0.86}, "Ti": {"effective_coordination_number": 4.7, "oxygen_bond_angstrom": 1.9, "share_of_its_oxygens_on_Si": 0.26, "share_of_its_oxygens_on_Hf": 0.52}}, "Si_O_Si_bridges": 45, "oxygens_on_one_Si": 6, "O_O_bonds": 0}, "structure_from_the_learned_potentials": {"cell_angstrom": [10.5, 10.5, 29.0], "elements": "O O Si O O O O O O O Si O O O Si Si O O Si Si O O Si Si O O Si O Si Si O Si Si Si Si Si O Si Si O Si O Si O O O O O Si O O O O O O Si O O O O O O O Si O O Si O O O O O Hf O O Hf O O O O O Hf Hf Hf O Hf O O O O Hf O O O Hf O O Hf Hf O O O O O O O Hf O O O Hf Hf Hf O O O O O O O O Hf O O O Hf Hf Hf O Hf O Hf O O Hf O O O O Hf Hf Hf O O Ti O Ti O Ti O Ti Te O O O Ti O O O O O Ti Te O O O O O", "tags": "010111010010110100001001011111000111000000000101000011110111110111111000211212212211112222212211112211211212211121122121221121121222211211221221111111111111111111111111", "positions_angstrom": [[8.918, 8.432, 8.243], [3.433, 0.17, 12.117], [9.775, 1.052, 7.009], [7.838, 10.202, 9.91], [9.514, 8.622, 10.946], [5.624, 0.735, 10.93], [4.837, 8.443, 7.841], [10.019, 7.338, 13.139], [6.283, 1.078, 8.457], [0.777, 1.049, 6.422], [6.479, 7.802, 11.722], [5.702, 6.305, 5.413], [1.124, 10.46, 10.683], [4.813, 6.439, 9.795], [7.134, 6.383, 6.285], [1.866, 10.175, 12.095], [3.78, 4.45, 5.158], [2.109, 9.531, 5.297], [1.842, 8.138, 6.139], [5.511, 2.351, 7.811], [0.69, 5.538, 14.341], [2.535, 3.349, 7.112], [4.111, 5.93, 5.808], [8.001, 3.842, 10.287], [6.579, 3.515, 7.588], [1.728, 8.635, 12.442], [0.536, 1.204, 9.822], [4.016, 4.551, 11.534], [9.189, 8.568, 12.558], [8.413, 8.71, 9.758], [4.159, 5.885, 7.432], [8.142, 3.76, 7.311], [2.794, 3.078, 8.681], [0.276, 10.344, 14.416], [2.387, 4.66, 11.206], [10.238, 3.233, 12.007], [8.94, 2.442, 6.71], [2.239, 0.499, 5.995], [9.228, 8.556, 6.652], [8.087, 7.658, 5.883], [5.133, 6.892, 8.276], [8.111, 5.044, 6.286], [3.501, 2.99, 5.847], [4.367, 2.756, 8.88], [4.866, 2.257, 6.337], [10.253, 2.057, 10.91], [2.849, 6.98, 5.49], [6.556, 4.552, 10.461], [3.508, 9.333, 8.171], [3.264, 0.193, 7.276], [6.653, 6.576, 7.827], [2.259, 8.384, 7.708], [7.202, 7.725, 10.244], [1.934, 6.122, 11.687], [1.327, 3.696, 12.021], [4.519, 10.087, 11.067], [0.204, 7.961, 6.195], [2.333, 4.338, 9.61], [7.64, 2.272, 10.436], [5.897, 6.354, 12.157], [5.194, 8.764, 11.643], [1.383, 0.5, 13.415], [8.663, 4.085, 8.822], [6.882, 0.962, 9.953], [3.68, 9.756, 9.71], [9.124, 4.281, 11.384], [5.293, 5.412, 10.977], [1.851, 1.87, 9.17], [9.616, 2.709, 13.404], [9.102, 10.183, 6.4], [2.8, 1.732, 5.064], [9.939, 0.973, 8.629], [10.33, 8.057, 23.509], [5.18, 0.913, 16.605], [7.045, 2.295, 18.73], [6.829, 2.809, 23.511], [1.602, 5.229, 20.314], [1.582, 4.102, 23.883], [3.33, 1.334, 22.122], [4.749, 5.419, 16.132], [10.328, 9.308, 21.925], [3.33, 2.807, 23.509], [4.21, 0.887, 14.893], [10.155, 8.935, 19.859], [7.586, 8.35, 12.756], [5.131, 6.752, 17.678], [8.58, 1.663, 23.936], [3.33, 6.584, 22.124], [6.831, 6.584, 22.123], [8.578, 9.352, 23.883], [8.58, 5.471, 22.41], [8.552, 10.414, 20.185], [10.331, 6.586, 22.12], [1.579, 1.661, 23.934], [3.43, 4.01, 19.793], [3.466, 5.516, 18.468], [5.313, 8.257, 16.353], [10.464, 3.925, 19.768], [3.33, 8.058, 23.51], [5.079, 1.661, 23.935], [3.406, 2.492, 18.242], [1.636, 7.989, 19.974], [10.329, 1.335, 22.123], [5.145, 10.414, 20.271], [6.71, 5.291, 18.258], [5.08, 6.911, 23.935], [6.552, 9.767, 16.051], [6.829, 9.307, 21.927], [10.329, 4.059, 21.929], [2.754, 7.289, 14.534], [6.814, 8.952, 19.809], [8.533, 0.955, 18.221], [6.831, 8.056, 23.51], [3.345, 0.05, 18.488], [2.079, 4.392, 16.195], [5.076, 4.102, 23.884], [8.576, 4.104, 23.885], [1.44, 0.038, 20.16], [6.83, 1.334, 22.123], [5.032, 2.736, 20.057], [8.582, 6.911, 23.936], [5.08, 0.221, 22.41], [8.437, 7.781, 20.195], [8.028, 1.23, 16.236], [3.329, 4.058, 21.925], [3.375, 9.02, 19.777], [6.666, 4.008, 19.81], [1.578, 0.222, 22.408], [6.755, 10.243, 18.196], [5.079, 5.472, 22.411], [5.079, 9.352, 23.884], [8.578, 0.223, 22.41], [6.829, 4.056, 21.927], [1.064, 7.013, 16.596], [5.168, 1.257, 18.642], [1.578, 9.352, 23.881], [0.035, 1.047, 15.463], [5.103, 5.191, 20.377], [3.33, 9.306, 21.926], [10.33, 2.808, 23.511], [1.672, 6.5, 18.55], [1.579, 5.472, 22.411], [1.578, 6.911, 23.935], [9.843, 2.258, 18.905], [1.323, 6.982, 13.172], [3.11, 7.92, 17.762], [9.818, 8.209, 16.676], [7.096, 7.688, 18.124], [8.33, 6.418, 18.473], [9.89, 9.782, 17.979], [9.222, 2.256, 15.163], [3.483, 4.698, 14.95], [9.569, 9.927, 13.393], [8.392, 8.904, 15.891], [0.408, 4.883, 18.11], [2.478, 8.337, 15.925], [2.946, 10.049, 15.561], [4.016, 2.875, 14.79], [5.024, 7.893, 19.572], [9.036, 6.406, 16.706], [1.688, 2.703, 20.0], [0.313, 5.186, 16.023], [1.812, 1.317, 18.624], [9.638, 3.714, 16.018], [10.137, 7.361, 18.586], [0.614, 9.02, 15.35], [8.617, 4.952, 20.049], [5.778, 10.403, 14.331]]}, "structure_after_r2SCAN": {"cell_angstrom": [10.5, 10.5, 29.0], "elements": "O O Si O O O O O O O Si O O O Si Si O O Si Si O O Si Si O O Si O Si Si O Si Si Si Si Si O Si Si O Si O Si O O O O O Si O O O O O O Si O O O O O O O Si O O Si O O O O O Hf O O Hf O O O O O Hf Hf Hf O Hf O O O O Hf O O O Hf O O Hf Hf O O O O O O O Hf O O O Hf Hf Hf O O O O O O O O Hf O O O Hf Hf Hf O Hf O Hf O O Hf O O O O Hf Hf Hf O O Ti O Ti O Ti O Ti Te O O O Ti O O O O O Ti Te O O O O O", "tags": "010111010010110100001001011111000111000000000101000011110111110111111000211212212211112222212211112211211212211121122121221121121222211211221221111111111111111111111111", "positions_angstrom": [[8.918, 8.432, 8.243], [3.44, 0.186, 12.105], [9.775, 1.052, 7.009], [7.851, 10.213, 9.906], [9.511, 8.62, 10.945], [5.633, 0.736, 10.93], [4.837, 8.443, 7.841], [10.005, 7.403, 13.185], [6.283, 1.078, 8.457], [0.777, 1.049, 6.422], [6.474, 7.816, 11.722], [5.702, 6.305, 5.413], [1.121, 10.466, 10.638], [4.811, 6.455, 9.795], [7.134, 6.383, 6.285], [1.862, 10.206, 12.047], [3.78, 4.45, 5.158], [2.109, 9.531, 5.297], [1.842, 8.138, 6.139], [5.511, 2.351, 7.811], [0.692, 5.493, 14.169], [2.535, 3.349, 7.112], [4.111, 5.93, 5.808], [7.995, 3.855, 10.283], [6.579, 3.515, 7.588], [1.708, 8.674, 12.399], [0.543, 1.22, 9.797], [3.999, 4.58, 11.51], [9.179, 8.61, 12.554], [8.413, 8.716, 9.756], [4.159, 5.885, 7.432], [8.142, 3.76, 7.311], [2.794, 3.078, 8.681], [0.28, 10.419, 14.341], [2.379, 4.701, 11.154], [10.255, 3.276, 11.957], [8.94, 2.442, 6.71], [2.239, 0.499, 5.995], [9.228, 8.556, 6.652], [8.087, 7.658, 5.883], [5.133, 6.892, 8.276], [8.111, 5.044, 6.286], [3.501, 2.99, 5.847], [4.367, 2.756, 8.88], [4.866, 2.257, 6.337], [10.276, 2.105, 10.863], [2.849, 6.98, 5.49], [6.548, 4.56, 10.453], [3.508, 9.333, 8.171], [3.264, 0.193, 7.276], [6.653, 6.576, 7.827], [2.259, 8.384, 7.708], [7.192, 7.742, 10.242], [1.898, 6.174, 11.56], [1.341, 3.735, 11.988], [4.528, 10.088, 11.056], [0.204, 7.961, 6.195], [2.324, 4.354, 9.57], [7.641, 2.284, 10.444], [5.901, 6.362, 12.154], [5.177, 8.758, 11.641], [1.359, 0.578, 13.321], [8.663, 4.085, 8.822], [6.891, 0.97, 9.952], [3.681, 9.765, 9.708], [9.128, 4.32, 11.36], [5.293, 5.427, 10.97], [1.869, 1.863, 9.157], [9.617, 2.713, 13.325], [9.102, 10.183, 6.4], [2.8, 1.732, 5.064], [9.939, 0.973, 8.629], [10.367, 8.043, 23.299], [5.202, 0.897, 16.404], [7.083, 2.283, 18.544], [6.867, 2.796, 23.302], [1.638, 5.22, 20.101], [1.62, 4.089, 23.673], [3.367, 1.32, 21.912], [4.75, 5.398, 15.937], [10.365, 9.295, 21.716], [3.367, 2.794, 23.3], [4.269, 0.888, 14.67], [10.206, 8.93, 19.662], [7.577, 8.377, 12.752], [5.181, 6.735, 17.468], [8.617, 1.65, 23.726], [3.367, 6.571, 21.914], [6.868, 6.57, 21.913], [8.615, 9.339, 23.674], [8.617, 5.458, 22.201], [8.58, 10.41, 19.988], [10.368, 6.573, 21.91], [1.616, 1.648, 23.724], [3.467, 4.01, 19.581], [3.5, 5.535, 18.272], [5.365, 8.249, 16.166], [10.496, 3.913, 19.572], [3.367, 8.044, 23.301], [5.117, 1.648, 23.725], [3.434, 2.499, 18.044], [1.677, 7.98, 19.778], [10.366, 1.322, 21.913], [5.183, 10.402, 20.064], [6.753, 5.286, 18.051], [5.118, 6.898, 23.726], [6.598, 9.772, 15.848], [6.866, 9.294, 21.717], [10.366, 4.045, 21.719], [2.761, 7.268, 14.38], [6.844, 8.936, 19.608], [8.566, 0.941, 18.053], [6.868, 8.043, 23.3], [3.379, 0.068, 18.291], [2.07, 4.379, 16.043], [5.113, 4.089, 23.674], [8.614, 4.09, 23.676], [1.479, 0.032, 19.938], [6.867, 1.321, 21.914], [5.066, 2.732, 19.848], [8.619, 6.898, 23.726], [5.117, 0.208, 22.201], [8.477, 7.771, 19.995], [8.016, 1.199, 16.071], [3.367, 4.044, 21.716], [3.406, 9.02, 19.562], [6.706, 3.998, 19.602], [1.616, 0.208, 22.198], [6.789, 10.231, 18.0], [5.117, 5.458, 22.201], [5.116, 9.338, 23.674], [8.616, 0.209, 22.201], [6.867, 4.043, 21.718], [1.077, 7.008, 16.39], [5.213, 1.25, 18.436], [1.615, 9.339, 23.672], [0.05, 1.111, 15.405], [5.144, 5.182, 20.163], [3.367, 9.293, 21.716], [10.367, 2.794, 23.302], [1.704, 6.5, 18.345], [1.616, 5.459, 22.201], [1.616, 6.898, 23.726], [9.866, 2.26, 18.708], [1.306, 6.995, 13.08], [3.125, 7.947, 17.564], [9.854, 8.211, 16.51], [7.146, 7.683, 17.926], [8.37, 6.414, 18.294], [9.924, 9.782, 17.799], [9.197, 2.275, 15.06], [3.46, 4.673, 14.791], [9.554, 10.0, 13.34], [8.439, 8.909, 15.715], [0.413, 4.892, 17.928], [2.508, 8.361, 15.744], [3.021, 10.045, 15.337], [4.029, 2.874, 14.651], [5.054, 7.89, 19.354], [9.075, 6.4, 16.522], [1.726, 2.687, 19.794], [0.295, 5.176, 15.86], [1.855, 1.325, 18.403], [9.572, 3.739, 15.913], [10.18, 7.366, 18.393], [0.665, 9.093, 15.246], [8.652, 4.944, 19.86], [5.862, 10.437, 14.13]]}, "run_times": ["melt and quench of 2 cells with the learned potential PET-MAD, 64 runs (168 atoms): 2,744 to 5,994 s each on 4 vCPUs (AMD EPYC, Intel Xeon).", "r²SCAN relaxation, 128 runs (168 atoms): 97 to 1,153 s each on 16 vCPUs (AMD EPYC, Intel Xeon).", "HSE06 single point, 4 runs (168 atoms): 422 to 689 s each on 16 vCPUs (AMD EPYC, Intel Xeon)."]}